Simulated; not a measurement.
{"formula": "NiAsS", "space_group": "Pmn2_1", "property": "magnetic moments under pressure", "method": {"name": "r²SCAN, from cells of slightly less and more volume with the shape and atoms relaxed, at 0 K", "program": "dft", "known_error": "In our tests of r²SCAN on three strongly magnetic metals, the net moment's fall with pressure was within 12% of the measured one in two of them, but three times too small in YFe₂, and in 29 crystals whose d ln m/d ln V was 1 or more, another meta-GGA found no magnetic order in half, and typically differed by a factor of two in the rest."}, "notes": ["The remaining notes are on the crystal's structure and ground state.", "r²SCAN can give a metal moments that are too large, or that the real one lacks, and can choose the wrong order."], "caution": "Some of these results are doubtful; see the notes after them.", "structure": {"cell": {"a": 3.556, "b": 4.699, "c": 5.663}, "sites": [["Ni", "2a", 0, 0.2404, 0], ["As", "2a", 0, 0.4527, 0.3803], ["S", "2a", 0, 0.0577, 0.6228]], "relaxed_in": "r²SCAN", "starting_structure": "a calculated one from the Alexandria database"}, "values": {"log_moment_slope_with_log_volume": null, "hydrostatic_bulk_modulus_GPa": 104}, "ground_state": {"method": "r²SCAN", "program": "dft", "energy_above_hull_meV_per_atom": 0, "magnetic_order": "ferromagnetic"}, "notes_on_the_results": {"notes": ["With 2% less and more volume (steps of 0.02 in ln V), and the shape and atoms relaxed, in the same magnetic order, the pressure changes by +2.11 and −2.03 GPa, which is a bulk modulus of 104 GPa. Each 1% of volume changes a by 0.34%, b by 0.32% and c by 0.34%.", "The integral of the spin density's size, which is 0.26 μB per atom, changes by −17.90% when squeezed and by +8.45% when stretched. Those make no single slope, as where the spin state changes. The squeezed side alone gives a d ln m/d ln V of 8.95 and the stretched side 4.23, and neither counts as a result."]}, "run_times": {"this_property": ["r²SCAN relaxation in a fixed cell, 8 runs (6 atoms, 924 k-points, spin-polarised): from 14 s (2 steps) to 68 s (3 steps) on 16 vCPUs, summing to 5.2 min."]}}